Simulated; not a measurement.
{"formula": "Cs3In2F9", "space_group": "P-3m1", "property": "spin–orbit splittings at the band edges", "method": {"name": "r²SCAN with spin–orbit coupling", "program": "dft", "known_error": "In our tests on 11 semiconductors with no atom heavier than tellurium, r²SCAN's split-off energies were typically 5% under the measured ones (in Carrier and Wei, arXiv:cond-mat/0403409), while its gaps are usually too narrow, and its spin splittings have had only one test against measurement (Sakano et al., arXiv:1205.3005)."}, "notes": ["The bands, and so the gap, were made self-consistent with spin–orbit coupling, with no atom moved.", "The crystal has an inversion, which with time reversal keeps every level twofold, so no band's spins are split.", "The remaining notes are on the crystal's structure and ground state.", "The gap of a halide in r²SCAN is typically 25 to 35% too narrow, by our tests."], "values": {"r²SCAN_gap_without_the_coupling_eV": 4.86, "r²SCAN_gap_with_the_coupling_eV": 4.83, "valence_top_at": "Γ", "conduction_bottom_at": "Γ", "valence_spin_splitting_meV": 0, "valence_spin_splitting_coefficient_α_eV_Å": 0, "conduction_spin_splitting_meV": 0, "conduction_spin_splitting_coefficient_α_eV_Å": 0}, "structure": {"cell": {"a": 6.269, "c": 8.119}, "sites": [["Cs", "1a", 0, 0, 0], ["Cs", "2d", "1/3", "2/3", 0.3736], ["In", "2d", "1/3", "2/3", 0.8499], ["F", "3e", 0.5, 0, 0], ["F", "6i", 0.1783, 0.8217, 0.7117]], "relaxed_in": "r²SCAN", "starting_structure": "a calculated one, made by putting other elements into a structure from the Materials Project or the Crystallography Open Database and relaxing it with the learned potential PET-OMat"}, "ground_state": {"method": "r²SCAN", "program": "dft", "energy_above_hull_meV_per_atom": 48, "magnetic_order": "none"}, "notes_on_the_results": {"notes": ["Without the coupling, neither edge is a threefold level that lies clear of the other bands, so no split-off energy is given."]}, "run_times": {"this_property": ["r²SCAN+SOC single point with band energies (14 atoms, 36 k-points, with a search for the band edges over many further k-points): 12 s on 16 vCPUs (Intel Xeon)."]}}